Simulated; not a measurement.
{"formula": "GdZnSbO", "space_group": "P4/nmm", "property": "Mössbauer parameters", "of": {"nucleus": "155Gd"}, "method": {"name": "r²SCAN", "program": "dft", "known_error": "In our tests its isomer shifts missed 17 measured ones by 0.02 mm/s on average, of a range of 0.7."}, "notes": ["The parameters are for atoms at rest. Velocities are for the γ ray of 86.5 keV. The coupling is eQVzz, for the ground level's tabulated quadrupole moment Q of +1270 mb (Stone, IAEA, INDC(NDS)-0833, 2021).", "The isomer shift is against a source in SmPd₃, from the density at the nucleus by a straight line that is fitted to the measured shifts of 17 sites. Thirteen of those sites are in closely related silicides, and none is in an oxide. In our tests on three metals, Vzz was 0.4 to 1.6 times the measured one.", "Spin–orbit coupling is left out, which can move the gradients at and beside Gd and Sb. In our tests it moved some heavy elements' by next to nothing, and Bi's in Bi₂Se₃ by over half.", "The gradients are those of the magnetic state, whose order, uneven filling of the orbitals or slight distortion can give a site a gradient or an asymmetry that the structure's symmetry forbids.", "The remaining notes are on the crystal's structure and ground state.", "With spin–orbit coupling a gap in r²SCAN is usually too narrow, so it needn't be nearer the real one than the gap without.", "r²SCAN can choose the wrong magnetic order, or give one to a crystal that really has none."], "caution": "The crystal's structure or ground state is in some doubt; see the notes after the results.", "values": {"sites": {"Gd": {"isomer_shift_mm_per_s": 0.56, "quadrupole_coupling_mm_per_s": 8.17, "Vzz_1e21_V_per_m2": 18.6, "asymmetry": 0, "Vzz_axis": "along c"}}}, "structure": {"origin_choice": 2, "cell": {"a": 4.099, "c": 9.463}, "sites": [["Gd", "2c", 0.25, 0.25, 0.3875], ["Zn", "2a", 0.75, 0.25, 0], ["Sb", "2c", 0.25, 0.25, 0.8141], ["O", "2b", 0.75, 0.25, 0.5]], "relaxed_in": "r²SCAN", "starting_structure": "a calculated one, made by putting other elements into a structure from the Materials Project or the Crystallography Open Database and relaxing it with the learned potential PET-OMat"}, "ground_state": {"method": "r²SCAN", "program": "dft", "energy_above_hull_meV_per_atom": 0, "magnetic_order": "antiferromagnetic"}, "notes_on_the_results": {"notes": ["No hyperfine field is given, since in our tests at Eu and Gd its contact part was 3 to 8 times the whole measured field.", "The remaining notes are on the crystal's structure and ground state.", "Without spin–orbit coupling, a narrow gap in r²SCAN of a compound of Sb, Te, Hg or Tl can be too wide as well as too narrow."]}, "run_times": {"this_property": ["r²SCAN single point with electric field gradients (8 atoms, 256 k-points, spin-polarised): 2.0 min on 4 vCPUs (Intel Xeon)."]}}